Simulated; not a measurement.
{"formula": "Rb2ThI2Cl4", "space_group": "I4/mmm", "property": "electric field gradients and quadrupole couplings", "method": {"name": "r²SCAN+rVV10", "program": "dft", "known_error": "In our tests on 74 crystals, 83 quadrupole couplings of various elements lay typically 10% from the measured ones, and within 25% four times in five, though small ones can be far off."}, "notes": ["The gradients are for atoms at rest. Vzz is the tensor's principal value of largest size. A coupling is the size of eQVzz/h, for the isotope's tabulated quadrupole moment Q (Stone, IAEA, INDC(NDS)-0833, 2021).", "Spin–orbit coupling is left out, which can move the gradients at and beside Th and I. In our tests it moved some heavy elements' by next to nothing, and Bi's in Bi₂Se₃ by over half.", "We haven't compared a gradient at Th with measurement, so the known error doesn't cover it.", "The remaining notes are on the crystal's structure and ground state.", "The gap of a halide in r²SCAN+rVV10 is typically 25 to 35% too narrow, by our tests.", "With spin–orbit coupling a gap in r²SCAN+rVV10 is usually too narrow, so it needn't be nearer the real one than the gap without."], "caution": "Some of these results are doubtful; see the notes after them.", "structure": {"cell": {"a": 7.61, "c": 11.482}, "sites": [["Rb", "4d", 0, 0.5, 0.25], ["Th", "2a", 0, 0, 0], ["I", "4e", 0, 0, 0.2691], ["Cl", "8h", 0.2469, 0.2469, 0]], "relaxed_in": "r²SCAN+rVV10", "starting_structure": "a calculated one from the Alexandria database"}, "values": {"sites": {"Rb": {"Vzz_1e21_V_per_m2": 1.5, "asymmetry": 0.0, "isotope": "87Rb", "quadrupole_coupling_size_MHz": 4.84, "highest_NQR_line_MHz": 2.42}, "Th": {"Vzz_1e21_V_per_m2": 28.4, "asymmetry": 0.0, "isotope": "229Th", "quadrupole_coupling_size_MHz": 2136, "highest_NQR_line_MHz": 641}, "I": {"Vzz_1e21_V_per_m2": 4.02, "asymmetry": 0.0, "isotope": "127I", "quadrupole_coupling_size_MHz": 66.9, "highest_NQR_line_MHz": 20.1}, "Cl": {"Vzz_1e21_V_per_m2": 0.45, "asymmetry": 0.99, "isotope": "35Cl", "quadrupole_coupling_size_MHz": 0.893, "highest_NQR_line_MHz": 0.515}}}, "ground_state": {"method": "r²SCAN+rVV10", "program": "dft", "energy_above_hull_meV_per_atom": 60, "magnetic_order": "none"}, "notes_on_the_results": {"notes": ["By Löwdin's projections, Cl's p orbital along the axis of Vzz holds 1.84 electrons, and the two across it 1.81 each on average. These counts move charge from anions to cations, so they compare only between sites with like neighbours, and to about 0.03 electron. In our tests an imbalance of under 0.2 electron followed the gradient poorly.", "Where the asymmetry is near 1, Vzz's sign and axis say little."]}, "run_times": {"this_property": ["r²SCAN+rVV10 single point with electric field gradients (9 atoms, 5×5×5 k-mesh): 28 s on 4 vCPUs (Intel Xeon).", "r²SCAN+rVV10 single point (9 atoms, 5×5×5 k-mesh): 32 s on 4 vCPUs (Intel Xeon).", "Together these used 4.0 vCPU-minutes."]}}